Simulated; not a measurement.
{"formula": "PaHSeCl", "space_group": "R3m", "property": "optical response and colour of a metal", "method": {"name": "r²SCAN+rVV10", "program": "dft", "known_error": "In our tests on 21 metals, its reflectance near 633 nm missed the measured one by 4 percentage points in the median, but by 19 to 28 in copper, TiN and AuAl₂, and in an earlier test by 38 in VN."}, "notes": ["The spectrum is that of independent particles, without local fields or spin–orbit coupling. The free electrons' damping isn't calculated, but taken as 0.1 eV. The transitions between bands are smeared by 0.1 eV, and their lifetimes, which would smooth peaks and dips, are left out.", "A reflectance is a flat surface's at normal incidence, and the colour is that of its mirror reflection in daylight. They and ε are means over polarisations. The film is free-standing and has that mean ε, and the sunlight is AM1.5G. The sphere is far smaller than the wavelength, and a value for a range is a mean over photon energy.", "These are the figures of the magnetic order that is given, and can change much with that order. The plasma energy and colour can be far off if the moments are false. Correlation, which makes the electrons of a narrow f band heavier, is left out, so the real plasma energies are probably lower. Local fields would change ε most for light polarised perpendicular to its layers. r²SCAN+rVV10 misplaces the f levels of Pa, so the transitions from or to them are unreliable.", "The lowest plasmon is taken as the first energy at which ε₁ rises through zero with an ε₂ under 2, or under 5 if that zero is sharp. The strongest peak of energy loss can lie far higher. Over 8 eV ε₁ often grazes zero, so the plasmon can be many eV wide, and another zero could have counted. Its energy hasn't been tested against measurement.", "The remaining notes are on the crystal's structure and ground state.", "Few compounds of Pa have been made, so a missing competing phase is likelier than usual.", "A partly filled 5f shell has several states in r²SCAN, and a calculation can end in one that is up to 0.1 eV per atom above the lowest, with another gap and another ranking of the magnetic orders.", "r²SCAN puts the filled 5f levels of protactinium too high and the empty ones too low, which can close a gap, and then makes its magnetic order unreliable.", "r²SCAN+rVV10 can give a metal moments that are too large, or that the real one lacks, and can choose the wrong order."], "caution": "The crystal's structure or ground state is in some doubt; see the notes after the results.", "structure": {"cell": {"a": 3.89, "c": 19.653}, "sites": [["Pa", "3a", 0, 0, 0], ["H", "3a", 0, 0, 0.3282], ["Se", "3a", 0, 0, 0.7559], ["Cl", "3a", 0, 0, 0.5746]], "relaxed_in": "r²SCAN+rVV10", "starting_structure": "a calculated one from the Alexandria database"}, "values": {"unscreened_plasma_energy_of_free_electrons_eV": 0.67, "least_unscreened_plasma_energy_over_polarisations_eV": 0.36, "polarisation_of_plasmon_and_onset": "across c", "lowest_plasmon_eV": 12.14, "interband_onset_eV": null, "reflectance_percent": {"450 nm": 27, "550 nm": 22, "633 nm": 19, "650 nm": 18}, "permittivity_at_633_nm": {"ε1": 6.5, "ε2": 0.13}, "interband_ε2": {"0.5 eV": 6.7, "0.75 eV": 3.4, "1 eV": 1.9, "1.25 eV": 1.6, "1.5 eV": 1.1, "2 eV": 0.13, "3 eV": 4.2, "5 eV": 2.2}, "colour_CIELAB": {"L*": 54, "a*": 0, "b*": -8, "C*": 8}, "sunlight_absorbed_by_an_opaque_piece_percent": 79, "daylight_through_a_10_nm_film_percent": 84, "width_of_hyperbolic_range_eV": 0.0, "absorption_of_a_small_sphere_in_water_um2_per_um3": {"400 to 700 nm": 2.1, "700 to 1350 nm": 2.4}, "mean_interband_ε2_from_800_to_2500_nm": 2.5}, "ground_state": {"method": "r²SCAN+rVV10", "program": "dft", "energy_above_hull_meV_per_atom": 26, "magnetic_order": "ferromagnetic", "kind_of_order_is_decided_in_this_method": false}, "notes_on_the_results": {"notes": ["The free electrons' plasma energy is 0.67 eV (0.8 across c and 0.4 along c). The plasmon is given for light polarised across c, where the crystal conducts best. That polarisation's ε₁ first rises through zero at 0.14 eV, but with an ε₂ of 18 that is too damped to count as a plasmon. The lowest zero that is sharp, or has little loss, is the plasmon at 12.14 eV.", "Up to 8 eV, the mean ε₂ of the transitions between bands has local peaks of 8.6 at 3.6 eV and 10 at 7.7 eV. For light polarised across c, the ε₂ of the transitions between bands is already over 1 at 0.3 eV, the lowest energy that is looked at, so no onset is given. But it falls under 1 higher up. Counting only energies below 5 eV, it stays there longest from 1.75 eV, and that stretch ends at 2.37 eV. A clear window, in which it stays under 1 just above the plasmon, is looked for only where the plasmon lies under 5 eV.", "Between 0.5 and 5 eV, a small sphere of it in water absorbs with its most prominent peak at 3.80 eV, where its cross-section for each volume is 35 μm² per μm³ and ε is 1.8 + 5.7i for the polarisation that absorbs most. The sphere's plasmon needs ε₁ near −3.5 and a small ε₂.", "From 7.73 eV to 7.81 eV, ε₁ is negative for one polarisation and positive for another. But to count as hyperbolic it has to be larger in size than ε₂ in both, and no such range is 0.05 eV wide. Within that stretch it comes nearest at 7.77 eV, where ε is 1.1 + 9.1i across c and −1.3 + 12i along c.", "The remaining notes are on the crystal's structure and ground state.", "The ground state's moments on protactinium are the spins alone, without the orbital moments that spin–orbit coupling brings. The real moments on protactinium, and their order, may be quite different, or they may vanish.", "The magnetic order is undecided, since the lowest states are too close to rank with confidence.", "Spin–orbit coupling takes the ground state's density of states at the Fermi level from 0.43 to 0.31 per eV per atom."]}, "run_times": {"this_property": ["r²SCAN+rVV10 single point with independent-particle optics (4 atoms, 3,136 k-points, 38 empty bands, k·p interpolation between the k-points, spin-polarised): 2.4 min on 16 vCPUs (Intel Xeon)."]}}